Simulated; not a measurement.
{"formula": "Rb5GaBr6", "space_group": "C2/m", "property": "Bader charges", "method": {"name": "r²SCAN+rVV10, with Bader's analysis of the density", "program": "our DFT code", "known_error": "In our tests on over 100 crystals, our DFT code's and VASP's mean charges of an element differed by 0.01 e in the median, and by about 0.3 e at most, in perchlorates, where our DFT code's match a calculation with all the electrons."}, "notes": ["A Bader charge is not an oxidation state: in a salt it's usually smaller, and in an alloy it also counts how the atoms share the space.", "Our own script averages the atoms' charges, and gives any maximum of the density on a bond between two like atoms of a non-metal or metalloid to those atoms.", "The remaining notes are on the crystal's structure and ground state.", "The gap of a halide in r²SCAN+rVV10 is typically 25 to 35% too narrow, by our tests."], "structure": {"cell": {"a": 8.259, "b": 14.308, "c": 8.258, "beta": 109.52}, "sites": [["Rb", "2a", 0, 0, 0], ["Rb", "4g", 0, 0.3306, 0], ["Rb", "4h", 0, 0.1659, 0.5], ["Ga", "2d", 0, 0.5, 0.5], ["Br", "4i", 0.2629, 0, 0.7422], ["Br", "8j", 0.2395, 0.3405, 0.7408]], "relaxed_in": "r²SCAN+rVV10", "starting_structure": "a calculated one from the Alexandria database"}, "values": {"mean_charges_e": {"Rb": 0.83, "Ga": 0.67, "Br": -0.81}, "mean_basin_volumes_Å3": {"Rb": 29.3, "Ga": 27.1, "Br": 46.8}}, "ground_state": {"method": "r²SCAN+rVV10", "program": "our DFT code", "energy_above_hull_meV_per_atom": 59, "magnetic_order": "none"}, "run_times": {"this_property": ["Our DFT code, r²SCAN+rVV10 single point with Bader charges (12 atoms, 100 k-points): 14 s on 16 vCPUs (Intel Xeon)."]}}